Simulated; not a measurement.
{"formula": "PdZn3", "space_group": "I4/mmm", "property": "relaxed structure and formation energy", "method": {"name": "r²SCAN", "program": "dft", "known_error": "On alloys and other crystals with few anions or none in our tests, it missed measured formation enthalpies by 0.05 eV per atom and volumes by 1.5% on average. Its competing phases and elements may have used one too. Put on one zero, their energies agreed within 0.13 meV per atom in nine of ten, but about one magnetic run in fifty ended in another state."}, "notes": ["A learned potential took the relaxation's first steps, and DFT finished it. No distortion of lower symmetry was looked for, except any that an order of spins or orbitals brings, so the crystal may be unstable against one.", "The hull is built from a list of measured and predicted phases of these elements, in the same method. Most of those were relaxed by a learned potential and then loosely by DFT, which in a few left the potential's cell as it was.", "In our tests the cohesive energies of 22 transition metals missed by 0.4 eV per atom on average, and a compound carries its elements' errors in proportion.", "The states at the Fermi level are averaged over about 0.1 eV.", "A label such as Zn1 counts that element's sites, in the structure's order.", "The formation energy is relative to fcc Pd (ferromagnetic in r²SCAN, unlike the real metal; the moments lower that metal by about 10 meV per Pd atom) and hcp Zn.", "The relaxed crystal is itself among the listed phases, one from the Materials Project."], "values": {"formation_energy_eV_per_atom": -0.376, "energy_above_hull_meV_per_atom": 0, "cohesive_energy_eV_per_atom": 2.5, "band_gap_eV": 0.0, "states_at_fermi_level_per_eV_per_atom": 0.2, "unenhanced_sommerfeld_coefficient_mJ_per_K2_per_mol_of_atoms": 0.48, "density_g_per_cm3": 9.05, "volume_Å3_per_atom": 13.87, "magnetic_order": "none", "dimensions_of_bonding": 3, "is_polar": false, "nearest_neighbours_Å": {"Pd–Zn": 2.62, "Zn–Zn": 2.62}, "neighbours": {"Pd": "12 Zn (4 at 2.62 and 8 at 2.74 Å) [cuboctahedron]", "Zn1": "4 Pd at 2.62 Å and 8 Zn at 2.74 Å [cuboctahedron]", "Zn2": "8 Zn (4 at 2.62 and 4 at 2.74 Å) and 4 Pd at 2.74 Å [cuboctahedron]"}, "shortest_distances_of_other_pairs_Å": {"Pd–Pd": 3.71}, "lowest_mixture_of_other_formulas": [{"formula": "Pd3Zn10", "space_group": "Cm", "share_of_atoms": 0.542, "formation_energy_eV_per_atom": -0.346, "structure_is_from": "the Materials Project"}, {"formula": "Pd3Zn8", "space_group": "C2/m", "share_of_atoms": 0.458, "formation_energy_eV_per_atom": -0.388, "structure_is_from": "Alexandria"}], "energy_above_that_mixture_meV_per_atom": -11}, "structure": {"cell": {"a": 3.711, "c": 8.059}, "sites": [["Pd", "2a", 0, 0, 0], ["Zn", "2b", 0, 0, 0.5], ["Zn", "4d", 0, 0.5, 0.25]], "relaxed_in": "r²SCAN", "before_relaxation": {"source": "a calculated one from the Materials Project", "space_group": "I4/mmm", "cell": {"a": 3.711, "c": 8.086}, "sites": [["Pd", "2a", 0, 0, 0], ["Zn", "2b", 0, 0, 0.5], ["Zn", "4d", 0, 0.5, 0.25]]}}, "notes_on_the_results": {"notes": ["Learned potentials relaxed some other structures of this formula and put them higher, and DFT didn't calculate them, so one may still be lower. The nearest are in space groups P6_3/mcm and P6_3/mmc, and are estimated to lie about 35 and 65 meV per atom higher.", "No lower state came from starting with parallel spins."]}, "run_times": {"relaxation_and_ground_state": ["The learned potential PET-MAD, first guess at the structure, which DFT may not use (4 atoms): 13 s on 4 vCPUs (AMD EPYC).", "r²SCAN single point, 4 runs (4 atoms): from 3 s (600 k-points, light settings) to 7 s (600 k-points, spin-polarised, light settings) on 4 vCPUs, summing to 18 s.", "r²SCAN relaxation, 2 runs (4 atoms): 6 s (800 k-points, 4 steps) and 13 s (3,888 k-points, 6 steps) on 4 vCPUs.", "r²SCAN single point with band energies (4 atoms, 864 k-points, bands at 336 k-points): 6 s on 4 vCPUs (Intel Xeon 6975P-C).", "Together these used 3.7 vCPU-minutes."]}}